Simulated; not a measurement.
{"series": "Hf(cyclo[CCHCHCHCH])CpCl2* (Cp is cyclopentadienyl, C5H5), on the clean faces of conductors", "what_changes": "the face", "about": "These values are gathered from the members' own records, and the series may have further members that aren't given here. A pair of members is compared in the methods that have both. The methods disagree on it if two put it in opposite orders, each by more than any stated margin, and it's otherwise too close to tell if one is within that margin. Signs are counted likewise. A percentage is null where the mean size is within the margin. Agreement between methods doesn't show that they're right.", "quantities": [{"quantity": "the energy of Hf(solid) + 10 CH4(g) + 2 HCl(g) → Hf(cyclo[CCHCHCHCH])CpCl2* + 16.5 H2(g), in eV", "methods_and_checks": ["Plane-wave PAW DFT. rev-vdW-DF2 made the structures and vibrations, from starts that learned potentials proposed, and r²SCAN+rVV10, optB88-vdW and RPBE are single points on those structures. optB88-vdW is close kin to rev-vdW-DF2, so their agreement shows little, and RPBE has no dispersion, so it binds large fragments too weakly. A star marks what is adsorbed. Each fragment is alone in its cell on a clean face, where a film that grows is crowded and rough. Energies are electronic, with no zero-point energy unless they say so. Against 9 binding energies of H, O and small molecules on Ru, Rh and Ir, derived from measurements, the mean absolute error was 0.33 eV (29% of the mean size) in rev-vdW-DF2, 0.49 (43%) in r²SCAN+rVV10, 0.33 (29%) in optB88-vdW and 0.29 (25%) in RPBE. In rev-vdW-DF2, all of them were too strong. RPBE's error is mostly that of NH₃ and two alkanes, which it binds too weakly or not at all. In rev-vdW-DF2, 7 differences between them of over 0.2 eV (0.61 on average) were 25% off, and 100% had the right sign. So rev-vdW-DF2 missed our pass mark (0.2 eV and 25%, with differences under 50% off and 85% right in sign). Trends between faces are barely tested. No measured case had a halogen, a precursor or a large ligand, or was on Mo or a compound. In all 26 whole reactions that were checked against tabulated enthalpies (of metal halides, carbonyls and RuO₄), all four methods put the way from the gaseous precursor to the film too far uphill, by a mean 1.6 to 1.9 eV a molecule (47% to 57% of the mean size). Their spread doesn't show this error, and how it's shared among the steps is unknown."], "members": [{"member": "HfN(100)", "rev-vdW-DF2": 3.62, "r²SCAN+rVV10": 4.04, "optB88-vdW": 3.09, "RPBE": 7.68}, {"member": "HfSi(210)", "note": "It has a ring that lies on the slab, and holds its Hf by only one carbon, so it's well on the way to splitting.", "rev-vdW-DF2": 4.95, "r²SCAN+rVV10": 6.0, "optB88-vdW": 4.74, "RPBE": 8.7}], "agreement": {"margin": 0.05, "all methods but RPBE": {"on_each_member's_sign": {"agree": 2, "disagree": 0}, "on_each_pair's_order": {"agree": 1, "disagree": 0}}, "all methods": {"on_each_member's_sign": {"agree": 2, "disagree": 0}, "on_each_pair's_order": {"agree": 1, "disagree": 0}}, "r²SCAN+rVV10 against rev-vdW-DF2": {"on_each_member's_sign": {"agree": 2, "disagree": 0}, "on_each_pair's_order": {"agree": 1, "disagree": 0}, "mean_difference": 0.735, "mean_absolute_difference_as_percent_of_the_mean_size": 17.2, "mean_absolute_difference_in_changes_between_members_as_percent_of_their_mean_size": 47.4}, "optB88-vdW against rev-vdW-DF2": {"on_each_member's_sign": {"agree": 2, "disagree": 0}, "on_each_pair's_order": {"agree": 1, "disagree": 0}, "mean_difference": -0.37, "mean_absolute_difference_as_percent_of_the_mean_size": 8.6, "mean_absolute_difference_in_changes_between_members_as_percent_of_their_mean_size": 24.1}, "RPBE against rev-vdW-DF2": {"on_each_member's_sign": {"agree": 2, "disagree": 0}, "on_each_pair's_order": {"agree": 1, "disagree": 0}, "mean_difference": 3.9, "mean_absolute_difference_as_percent_of_the_mean_size": 91.1, "mean_absolute_difference_in_changes_between_members_as_percent_of_their_mean_size": 23.3}}}]}